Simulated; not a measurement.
{"formula": "Ba2MnTaO6", "space_group": "I4/mmm", "property": "infrared spectrum", "method": {"name": "r²SCAN+U (U = 1.7 eV on Mn), from the harmonic vibrations at Γ and the Born charges, with those charges from Berry phases, and with the electronic permittivity in HSE06", "program": "dft", "known_error": "In our tests of r²SCAN on 200 measured infrared and Raman lines of 41 crystals, half of the frequencies were within 1.6% and nine in ten within 7%, soft ones worst, but no intensity was compared with a measurement; none of those tests was on a magnet."}, "notes": ["In our tests HSE06's electronic permittivity was 5% below the measured one in MnO, and 7 to 25% below PBEsol+U's in four oxides.", "By symmetry, the optical modes are 2A1g + 2B1g + B2g + 3Eg, seen in Raman spectra alone; 4A2u + 5Eu, seen in infrared spectra alone; and A2g + B1u, seen in neither.", "Only a few kinds of bond are examined in naming a mode's motion, so it may also stretch others.", "The magnetic order has less symmetry than the atoms, and the modes are averaged over its domains, so any splitting that it causes is left out.", "The lines are at their harmonic, transverse frequencies. Stability away from Γ wasn't calculated. Intensities are areas, averaged over directions and for a mole of the formula as it's written. A relative one has the largest as 100, and is null where symmetry forbids the line. Brackets give the direction of the field that is absorbed. Only the main shares of the kinetic energy are given.", "The values leave out spin–orbit coupling.", "The remaining notes are on the crystal's structure and ground state.", "In our tests on oxides, the gap in r²SCAN with a U missed measured ones by 0.5 eV on average, and was about as often too wide as too narrow.", "r²SCAN+U can choose the wrong magnetic order, or give one to a crystal that really has none."], "caution": "The crystal's structure or ground state is in some doubt; see the notes after the results.", "values": {"infrared_active_lines": 9, "strongest_line_cm-1": 234, "its_intensity_km_per_mol": 5353, "total_intensity_km_per_mol": 13056, "highest_polar_longitudinal_frequency_cm-1": 736, "lines": [{"frequency_cm-1": 111, "symmetry": "B1g", "relative_intensity": null, "raman_active": true, "kinetic_energy": "Ba 100%"}, {"frequency_cm-1": 121, "symmetry": "Eg", "relative_intensity": null, "raman_active": true, "kinetic_energy": "Ba 79%, O 21%"}, {"frequency_cm-1": 127, "symmetry": "A2g", "relative_intensity": null, "raman_active": false, "kinetic_energy": "O 100%"}, {"frequency_cm-1": 133, "symmetry": "A2u (∥ c)", "relative_intensity": 9, "raman_active": false, "kinetic_energy": "Ba 52%, Ta 25%, O 23%"}, {"frequency_cm-1": 136, "symmetry": "Eu (⊥ c)", "relative_intensity": 3, "raman_active": false, "kinetic_energy": "Ba 54%, Ta 30%"}, {"frequency_cm-1": 157, "symmetry": "Eg", "relative_intensity": null, "raman_active": true, "kinetic_energy": "O 79%, Ba 21%"}, {"frequency_cm-1": 174, "symmetry": "A2u (∥ c)", "relative_intensity": 13, "raman_active": false, "kinetic_energy": "Mn 86%"}, {"frequency_cm-1": 234, "symmetry": "Eu (⊥ c)", "relative_intensity": 100, "raman_active": false, "kinetic_energy": "O 76%, Ta 23%"}, {"frequency_cm-1": 262, "symmetry": "B1u", "relative_intensity": null, "raman_active": false, "kinetic_energy": "O 100%"}, {"frequency_cm-1": 273, "symmetry": "Eu (⊥ c)", "relative_intensity": 1, "raman_active": false, "kinetic_energy": "O 79%"}, {"frequency_cm-1": 290, "symmetry": "A2u (∥ c)", "relative_intensity": 25, "raman_active": false, "kinetic_energy": "O 59%, Ta 40%"}, {"frequency_cm-1": 351, "symmetry": "Eu (⊥ c)", "relative_intensity": 17, "raman_active": false, "kinetic_energy": "Mn 71%, O 23%"}, {"frequency_cm-1": 396, "symmetry": "Eg", "relative_intensity": null, "raman_active": true, "kinetic_energy": "O 100%"}, {"frequency_cm-1": 425, "symmetry": "B1g", "relative_intensity": null, "raman_active": true, "kinetic_energy": "O 100%"}, {"frequency_cm-1": 512, "symmetry": "B2g", "relative_intensity": null, "raman_active": true, "kinetic_energy": "O 100%", "motion": "stretches Ta–O and Mn–O"}, {"frequency_cm-1": 518, "symmetry": "A2u (∥ c)", "relative_intensity": 15, "raman_active": false, "kinetic_energy": "O 92%", "motion": "stretches Ta–O"}, {"frequency_cm-1": 535, "symmetry": "Eu (⊥ c)", "relative_intensity": 61, "raman_active": false, "kinetic_energy": "O 98%", "motion": "stretches Mn–O and Ta–O"}, {"frequency_cm-1": 545, "symmetry": "A1g", "relative_intensity": null, "raman_active": true, "kinetic_energy": "O 100%", "motion": "stretches Ta–O"}, {"frequency_cm-1": 802, "symmetry": "A1g", "relative_intensity": null, "raman_active": true, "kinetic_energy": "O 100%", "motion": "stretches Ta–O and Mn–O"}]}, "structure": {"cell": {"a": 5.592, "c": 8.615}, "sites": [["Ba", "4d", 0, 0.5, 0.25], ["Mn", "2a", 0, 0, 0], ["Ta", "2b", 0, 0, 0.5], ["O", "4e", 0, 0, 0.2712], ["O", "8h", 0.2462, 0.2462, 0]], "relaxed_in": "r²SCAN+U (U = 1.7 eV on Mn)", "starting_structure": "a calculated one from the Materials Project"}, "ground_state": {"method": "r²SCAN+U", "program": "dft", "energy_above_hull_meV_per_atom": 2, "magnetic_order": "antiferromagnetic"}, "notes_on_the_results": {"notes": ["The Born charges, as means over directions and each element's atoms, are 2.78 for Ba, 4.17 for Mn, 7.29 for Ta and −2.84 for O. A line's dipole needn't follow from the mean Born charges, since their principal values run from −5.07 to −1.70 for O.", "The remaining notes are on the crystal's structure and ground state.", "In rougher runs, whose k-points may differ, another magnetic order lies only 1.7 meV per Mn above the one that is given, and has a gap in r²SCAN+U that is about 0.8 eV wider."]}, "run_times": {"this_property": ["r²SCAN+U finite-difference Γ-point phonons with their ground state (20 atoms, 96 k-points, spin-polarised): 3.3 min on 16 vCPUs (AMD EPYC).", "r²SCAN+U single point with Berry-phase polarisation, 16 runs (20 atoms, 245 k-points, spin-polarised): 16 to 67 s each on 16 vCPUs (AMD EPYC), summing to 10 min.", "HSE06 single point (20 atoms, 32 k-points, spin-polarised): 2.6 min on 16 vCPUs (AMD EPYC).", "HSE06 DFPT permittivity and Born charges with their ground state (20 atoms, 32 k-points, further k-points of its own for the field's response, spin-polarised): 3.9 min on 32 vCPUs (AMD EPYC).", "Together these used 6.4 vCPU-hours."]}}